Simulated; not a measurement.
{"formula": "FeInO2Cl2", "space_group": "Pmm2", "property": "magnetic ground state among collinear orders", "method": {"name": "r²SCAN+U+rVV10 (U = 2.5 eV on Fe)", "program": "dft", "known_error": "On oxides and halides with a U in our tests, it told rightly whether a magnet has a net moment or is an antiferromagnet in 158 of 184, missed measured ordered moments by 0.3 μB on average, and gave an order to 10 of 11 that really have none. Its competing phases and elements may have used any of our builds. Put on one zero, their energies agreed within 0.13 meV per atom in nine of ten, but about one magnetic run in fifty ended in another state."}, "notes": ["The moments are spins alone, and a site's is that within a sphere whose radius is about 0.4 of its atom's shortest bond.", "In our tests on oxides, the gap in r²SCAN with a U missed measured ones by 0.5 eV on average, and was about as often too wide as too narrow."], "caution": "Some of these results are doubtful; see the notes after them.", "structure": {"cell": {"a": 3.424, "b": 3.912, "c": 8.004}, "sites": [["Fe", "1a", 0, 0, 0], ["In", "1d", 0.5, 0.5, 0.2415], ["O", "1b", 0, 0.5, 0.0619], ["O", "1c", 0.5, 0, 0.1539], ["Cl", "1b", 0, 0.5, 0.4688], ["Cl", "1c", 0.5, 0, 0.7893]], "relaxed_in": "r²SCAN+U+rVV10 (U = 2.5 eV on Fe)", "starting_structure": "a calculated one from the Open Quantum Materials Database"}, "values": {"magnetic_order": "antiferromagnetic", "kind_of_order_is_decided_in_this_method": true, "net_moment_μB_per_formula_unit": 0.0, "site_moments_μB": {"Fe": [3.94, -3.94]}, "list_of_orders": [{"order": "spins opposed in half of the Fe–Fe pairs at 3.41 Å, all at 3.94 Å and all at 8.02 Å", "energy_meV_per_magnetic_atom": -92}, {"order": "the ground state's order (spins opposed in all of the Fe–Fe pairs at 3.41 Å, all at 3.94 Å and none at 8.02 Å)", "energy_meV_per_magnetic_atom": -92}, {"order": "spins opposed in all of the Fe–Fe pairs at 3.41 Å, all at 3.94 Å and all at 8.02 Å", "energy_meV_per_magnetic_atom": -91}, {"order": "spins opposed in none of the Fe–Fe pairs at 3.41 Å, all at 3.94 Å and none at 8.02 Å", "energy_meV_per_magnetic_atom": -89}, {"order": "parallel spins", "energy_meV_per_magnetic_atom": 0}]}, "ground_state": {"method": "r²SCAN+U+rVV10", "program": "dft", "energy_above_hull_meV_per_atom": 72}, "notes_on_the_results": {"notes": ["By their coarse meshes of k-points, the list's energies can be several meV off.", "Spins are opposed in all of the Fe–Fe pairs at 3.42 Å and in all at 3.91 Å. The spins form alternating (110) layers, 2.6 Å apart. The pairs that O bridges at over 140° are Fe–O–Fe at 3.91 Å (152°), all opposed.", "This is the lowest state found from 11 collinear starts. The list's distances and energies, per Fe, are from rougher runs with fewer k-points, on the structure relaxed from parallel spins. With the two compared states relaxed and with the full k-points, this state lies 95 meV per Fe below parallel spins. The order that is lowest in the list has no final run to set against this one, so the pattern of the opposed spins is in doubt. The list leaves out further states, from −89 up.", "By our own fit to the orders' energies, the couplings compete. So a non-collinear order, which this search leaves out, may be lower."]}}